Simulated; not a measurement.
{"formula": "Pd8SnSb2", "space_group": "C2/m", "property": "Bader charges", "method": {"name": "r²SCAN, with Bader's analysis of the density", "program": "our DFT code", "known_error": "In our tests on over 100 crystals, our DFT code's and VASP's mean charges of an element differed by 0.01 e in the median, and by about 0.3 e at most, in perchlorates, where our DFT code's match a calculation with all the electrons."}, "notes": ["Sites are numbered by element in the order of the structure's list, and are given only where an element's atoms differ by 0.05 e or more.", "A Bader charge is not an oxidation state: in a salt it's usually smaller, and in an alloy it also counts how the atoms share the space.", "Our own script averages the atoms' charges, and gives any maximum of the density on a bond between two like atoms of a non-metal or metalloid to those atoms.", "Electrons between the atoms, as in an electride, count as an atom's unless the density has a maximum there.", "The values leave out spin–orbit coupling."], "structure": {"cell": {"a": 14.786, "b": 4.154, "c": 6.422, "beta": 110.57}, "sites": [["Pd", "4i", 0.0892, 0, 0.453], ["Pd", "4i", 0.1724, 0, 0.9316], ["Pd", "4i", 0.3341, 0, 0.7612], ["Pd", "4i", 0.4688, 0, 0.2424], ["Sn", "2a", 0, 0, 0], ["Sb", "4i", 0.3073, 0, 0.3291]], "relaxed_in": "r²SCAN", "starting_structure": "a calculated one from the Alexandria database"}, "values": {"mean_charges_e": {"Pd": -0.25, "Sn": 0.81, "Sb": 0.61}, "charges_of_unlike_sites_e": {"Pd1": -0.25, "Pd2": -0.28, "Pd3": -0.21, "Pd4": -0.27}, "mean_basin_volumes_Å3": {"Pd": 16.7, "Sn": 16.1, "Sb": 17.4}}, "ground_state": {"method": "r²SCAN", "program": "our DFT code", "energy_above_hull_meV_per_atom": 30, "magnetic_order": "none"}, "run_times": {"this_property": ["Our DFT code, r²SCAN single point with Bader charges (11 atoms, 512 k-points): 21 s on 16 vCPUs (Intel Xeon)."]}}